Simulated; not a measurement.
{"formula": "Y3Ge7", "space_group": "Cmmm", "property": "relaxed structure and formation energy", "method": {"name": "r²SCAN", "program": "dft", "known_error": "On alloys and other crystals with few anions or none in our tests, it missed measured formation enthalpies by 0.05 eV per atom and volumes by 1.5% on average. Its competing phases and elements may have used one too. Put on one zero, their energies agreed within 0.13 meV per atom in nine of ten, but about one magnetic run in fifty ended in another state."}, "notes": ["A learned potential took the relaxation's first steps, and DFT finished it. No distortion of lower symmetry was looked for, except any that an order of spins or orbitals brings, so the crystal may be unstable against one.", "The hull is built from a list of measured and predicted phases of these elements, in the same method. Most of those were relaxed by a learned potential and then loosely by DFT, which in a few left the potential's cell as it was.", "In our tests the cohesive energies of 22 transition metals missed by 0.4 eV per atom on average, and a compound carries its elements' errors in proportion.", "The states at the Fermi level are averaged over about 0.1 eV.", "A label such as Y1 counts that element's sites, in the structure's order.", "The formation energy is relative to hcp Y (ferromagnetic in r²SCAN, unlike the real metal; the moments lower it by about 40 meV per atom) and diamond Ge.", "Our list of phases has no other structure of this formula, so none was compared."], "values": {"formation_energy_eV_per_atom": -0.53, "energy_above_hull_meV_per_atom": 89, "cohesive_energy_eV_per_atom": 4.48, "band_gap_eV": 0.0, "states_at_fermi_level_per_eV_per_atom": 0.29, "unenhanced_sommerfeld_coefficient_mJ_per_K2_per_mol_of_atoms": 0.68, "density_g_per_cm3": 6.22, "volume_Å3_per_atom": 20.69, "magnetic_order": "none", "dimensions_of_bonding": 3, "is_polar": false, "nearest_neighbours_Å": {"Ge–Ge": 2.56, "Y–Ge": 2.88}, "neighbours": {"Y1": "12 Ge (4 at 2.88, 4 at 3.05 and 4 at 3.11 Å) [cuboctahedron]", "Y2": "10 Ge at 3.01 to 3.24 Å", "Ge1": "4 Y at 2.88 Å and 8 Ge (4 at 3.07 and 4 at 3.09 Å) [cuboctahedron]", "Ge2": "6 Ge (4 at 2.88 and 2 at 3.09 Å) and 4 Y (2 at 3.01 and 2 at 3.05 Å)", "Ge3": "6 Ge (4 at 2.88 and 2 at 3.07 Å) and 4 Y (2 at 3.03 and 2 at 3.11 Å)", "Ge4": "2 Ge at 2.56 Å (103° apart) and 6 Y (4 at 3.02 and 2 at 3.24 Å)"}, "shortest_distances_of_other_pairs_Å": {"Y–Y": 3.95}, "lowest_mixture_of_other_formulas": [{"formula": "Y3Ge5", "space_group": "Fdd2", "share_of_atoms": 0.8, "formation_energy_eV_per_atom": -0.774, "structure_is_from": "the Materials Project"}, {"formula": "Ge", "share_of_atoms": 0.2}], "energy_above_that_mixture_meV_per_atom": 89}, "structure": {"cell": {"a": 4.017, "b": 24.998, "c": 4.121}, "sites": [["Y", "2a", 0, 0, 0], ["Y", "4i", 0, 0.1819, 0], ["Ge", "2c", 0.5, 0, 0.5], ["Ge", "4i", 0, 0.408, 0], ["Ge", "4j", 0, 0.093, 0.5], ["Ge", "4j", 0, 0.2819, 0.5]], "relaxed_in": "r²SCAN", "before_relaxation": {"source": "a calculated one from the Open Quantum Materials Database", "space_group": "Cmmm", "cell": {"a": 4.063, "b": 24.536, "c": 4.187}, "sites": [["Y", "2a", 0, 0, 0], ["Y", "4i", 0, 0.1835, 0], ["Ge", "2c", 0.5, 0, 0.5], ["Ge", "4i", 0, 0.407, 0], ["Ge", "4j", 0, 0.0935, 0.5], ["Ge", "4j", 0, 0.2842, 0.5]]}}, "notes_on_the_results": {"notes": ["The relaxed crystal is itself among the listed phases, one from OQMD.", "No lower state came from starting with parallel spins."]}, "run_times": {"relaxation_and_ground_state": ["The learned potential PET-MAD, first guess at the structure, which DFT may not use (10 atoms): 9 s on 4 vCPUs (Intel Xeon).", "r²SCAN single point, 3 runs (10 atoms, spin-polarised): from 12 s (60 k-points) to 52 s (243 k-points, light settings) on 4 vCPUs, summing to 89 s.", "r²SCAN single point (10 atoms, 243 k-points, light settings): 4 s on 16 vCPUs (AMD EPYC).", "r²SCAN single point (10 atoms, 432 k-points): 3 s on one H100 GPU.", "r²SCAN relaxation (10 atoms, 243 k-points, 6 steps): 24 s on 4 vCPUs (Intel Xeon 6975P-C).", "r²SCAN single point with band energies (10 atoms, 200 k-points, bands at 204 k-points): 32 s on 4 vCPUs (Intel Xeon 6975P-C).", "Together these used 11 vCPU-minutes and 3 s of an H100."]}}